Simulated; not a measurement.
{"subject": "Diffusion of one Ir adatom on W(110) under 1.5% of biaxial tension", "series": ["Adatoms on W(110) under 1.5% of biaxial tension, in which the adatom changes", "Ir adatoms on W(110), under strain, in which the biaxial strain changes"], "substrate": "The cell has W₆₄ and one adatom, in 11.12 × 11.12 Å at 109°, and is 22.2 Å high. It was cut from the bcc crystal (a = 3.162 Å in r²SCAN+rVV10), with close-packed rows along x, and its lowest 32 atoms are held. The clean slab was relaxed in each semilocal method, also from one random shake, which found nothing lower by over 0.02 eV. No other reconstruction was tried, whatever the real face does.", "method": {"r²SCAN+rVV10": "Plane-wave PAW in the DFT code, with a cutoff of 570 eV (the middle of a smooth one), 3 × 3 k-points centred on Γ, Gaussian smearing of 0.15 eV extrapolated to zero, and a dipole correction. Sites and saddles were run without spin, unless a test of each found a lower magnetic state. Each site and saddle is converged to 0.03 eV/Å on DFT's own forces, and each saddle's DFT curvature along its path is negative or nearly zero, unless a doubt says otherwise. Forces had an SCF tolerance of 1e-6 eV an atom, which is looser than the default. Each energy had the default, and the program's search for lower electronic states.", "PBEsol": "Converged in the same way at its own lattice constant (-0.2%), with a cutoff of 420 eV. Its points began at r²SCAN+rVV10's, and it had no search of its own for other sites or paths.", "RPBE": "Converged in the same way at its own lattice constant (+1.1%), with a cutoff of 420 eV. Its points began at r²SCAN+rVV10's, and it had no search of its own for other sites or paths.", "search": "The learned potential PET-MAD-S v1.6.0 and then PET-OMAD-S v1.0.0, corrected to this case's 9 r²SCAN+rVV10 points, proposed the structures. From 6 unlike places it found 1 site and traced 2 paths between sites, and 2 exchanges with one surface atom, of which DFT followed the lowest if it came within about 0.6 eV of the hops. Every energy here is DFT's, but which sites a saddle joins, and the stability of each point in other directions, rest on that corrected potential. An exchange that DFT didn't follow can still end far below the adatom's lowest site.", "left_out": "The energies have no zero-point or thermal part, and no spin–orbit coupling. The cell is neutral, and the surface has no defects but those named."}, "known_errors": ["No measurement on a strained, capped, alloyed or partly covered metal was compared. Against 87 measured barriers on flat faces, mostly of metals, r²SCAN+rVV10's median error is 26% (0.08 eV), more often too high than too low, which misses our mark of 20%. Between cases that share an adatom or a substrate and differ by over 0.1 eV, it has the right order in 169 of 186 pairs, with a mean error of 47% of the mean difference. The measurements have errors too, and those of different laboratories sometimes differ severalfold. On the 67 that all three have, the median errors are 25% in r²SCAN+rVV10, 26% in PBEsol and 19% in RPBE.", "Against 26 measured adsorption energies of metal atoms, nearly all on metals, r²SCAN+rVV10's median error is 26% (0.53 eV; always guessing the measured median gives 15%), and it binds too strongly in 21. That misses our mark of 10%.", "A harder search from other starts, begun on another potential, was made for 24 random cases of this sort. It changed none of 31 barriers by over 0.03 eV, and 2 more had a value in only one of the searches. Rearranged structures are only met by chance, and it met one over 0.1 eV below the usual search's lowest in 1 of those cases. In one its lowest site was 1.6 eV (20%) higher.", "In 15 random cases on flat metals, two more layers with a finer k-mesh and more vacuum changed barriers by a mean of 0.01 eV (2% of their mean size) and at most 0.03 eV, and adsorption energies by a mean of 0.04 eV (1% or less of their mean size) and at most 0.14 eV. In 1 case the larger cell gave no barrier. In one more the two cells' lowest sites were unlike structures, 2.8 eV apart.", "In 11 random cases on flat metals, a wider cell changed barriers by a mean of 0.01 eV (3% of their mean size) and at most 0.07 eV, and adsorption energies by a mean of 0.04 eV (1% of their mean size) and at most 0.11 eV. In one more the two cells' lowest sites were unlike structures, 1.1 eV apart."], "meanings": "An adsorption energy is from the clean slab and the free atom, and is negative where the atom binds. A barrier for hopping is the highest saddle on the lowest route that was found from the adatom's lowest site to a copy of it, less that site's energy. A structure counts as rearranged, and not as a site, if an atom of the slab has left its place, or if the adatom lies over 2 Å below where it would touch the slab from above (by covalent radii).", "energies_eV": {"barrier for hopping, in the easiest direction": {"r²SCAN+rVV10": 0.893, "PBEsol": 0.892, "RPBE": 0.802}, "adsorption energy": {"r²SCAN+rVV10": -7.889, "PBEsol": -8.572, "RPBE": -7.12}}, "agreement_between_methods": ["The barrier for hopping spans 0.091 eV among these 3 methods, or 11% of their mean size.", "The adsorption energy spans 1.452 eV among these 3 methods, or 18% of their mean size.", "They agree on the sign of each energy that more than one of them gives."], "rates_per_second": {"about": "At 25, 100, 250 and 400 °C, for crossing one copy of that saddle from the site that its barrier counts from, by transition-state theory with no tunnelling or recrossing. Every method takes r²SCAN+rVV10's prefactors, which treat the adatom alone, on a held slab, as a quantum harmonic oscillator. The prefactors haven't been checked against measurements, and an error of 0.1 eV in a barrier changes a rate 49-fold at 25 °C and 5.6-fold at 400 °C.", "hopping, in the easiest direction": {"prefactor": "8.8e11, 8.8e11, 8.8e11, 8.8e11 (from vibrations of 1.0, 3.1 and 5.1 THz at the site, and 3.2 and 5.3 THz across the saddle)", "r²SCAN+rVV10": "7.1e-4, 7.6e-1, 2.2e3, 1.8e5", "PBEsol": "7.3e-4, 7.9e-1, 2.2e3, 1.8e5", "RPBE": "2.4e-2, 1.3e1, 1.7e4, 8.7e5", "fastest_over_slowest": "35, 17, 7.5, 4.8"}}, "routes_in_r²SCAN+rVV10": {"barrier for hopping, in the easiest direction": "Routes of this height span the whole plane. On the corrected potential one of them has 1 move, of 2.8 Å, and advances by (-0.9, 2.6) Å."}, "sites_and_saddles_in_r²SCAN+rVV10": {"lowest site": {"place": "a long bridge (the lattice's own site)", "nearest_neighbours_A": "2 W at 2.44, 2 W at 2.82", "height_over_the_clean_slab's_outermost_atom_A": 1.78, "most_displaced_atom_of_the_slab": "W, by 0.11 Å", "adatom's_Bader_charge_e": -0.91, "adatom's_Hirshfeld_moment_muB": 0.0, "change_in_the_work_function_eV": -0.24, "atoms_around_the_adatom_A": "Ir 0.00 0.00 0.00; W 0.98 1.39 -1.75; W -0.99 -1.39 -1.75; W 1.83 -1.29 -1.71; W -1.83 1.29 -1.71; W 0.00 0.00 -3.90"}, "saddle of the hop": {"energy_over_the_lowest_site_eV": 0.893, "place": "a short bridge", "nearest_neighbours_A": "2 W at 2.38", "height_over_the_clean_slab's_outermost_atom_A": 1.86, "most_displaced_atom_of_the_slab": "W, by 0.11 Å", "adatom's_Bader_charge_e": -0.85, "adatom's_Hirshfeld_moment_muB": 0.0, "change_in_the_work_function_eV": -0.2, "adatom's_rough_share_of_the_motion_along_the_path": 0.95, "atoms_around_the_adatom_A": "Ir 0.00 0.00 0.00; W 1.50 0.01 -1.85; W -1.50 -0.01 -1.85; W -0.46 -2.61 -1.81; W 0.46 2.61 -1.81; W 2.34 -2.62 -1.85; W -2.34 2.62 -1.85"}}, "clean_surface": {"work_function_eV": {"r²SCAN+rVV10": 4.92, "PBEsol": 4.86, "RPBE": 4.61}, "top_layer's_d_band_centre_from_the_Fermi_level_eV": {"r²SCAN+rVV10": {"W": 0.03}}}, "free_atom": {"moment_muB": {"r²SCAN+rVV10": 3.0, "PBEsol": 3.0, "RPBE": 3.0}}, "run_times": ["r²SCAN+rVV10 relaxation of a bulk metal in the DFT code (1 atoms): 9 s on 8 vCPUs (AMD EPYC).", "r²SCAN+rVV10 relaxation of a clean slab (64 atoms): 472 s on 16 vCPUs (AMD EPYC).", "search for sites and paths on the learned potential PET-MAD-S v1.6.0 (65 atoms): 207 s on 8 vCPUs (AMD EPYC).", "r²SCAN+rVV10 single points that steer the search in the DFT code, 3 runs (65 atoms): 110 to 464 s each on 16 vCPUs (Intel Xeon, Intel Xeon 6975P-C).", "search for sites and paths on the learned potential PET-OMAD-S v1.0.0, corrected to the DFT points so far, 3 runs (65 atoms): 87 to 217 s each on 8 vCPUs (AMD EPYC).", "r²SCAN+rVV10 points that settle a minimum, and its search for lower states, in the DFT code (65 atoms): 1,157 s on 16 vCPUs (Intel Xeon).", "r²SCAN+rVV10 points that settle a saddle, and its search for lower states, in the DFT code (65 atoms): 1,266 s on 16 vCPUs (Intel Xeon).", "r²SCAN+rVV10 single point of a clean slab, with the search for lower states, in the DFT code (64 atoms): 1,141 s on 16 vCPUs (Intel Xeon 6975P-C).", "r²SCAN+rVV10 states of a free atom in the DFT code (1 atoms): 242 s on 8 vCPUs (AMD EPYC).", "r²SCAN+rVV10 single points for the adatom's vibrations in the DFT code, 2 runs (65 atoms): 264 to 514 s each on 16 vCPUs (AMD EPYC, Intel Xeon).", "PBEsol relaxation of a bulk metal in the DFT code (1 atoms): 8 s on 8 vCPUs (AMD EPYC).", "PBEsol relaxation of a clean slab, 2 runs (64 atoms): 21 to 381 s each on 16 vCPUs (AMD EPYC, Intel Xeon).", "PBEsol single point of a clean slab, with the search for lower states, in the DFT code (64 atoms): 325 s on 16 vCPUs (AMD EPYC).", "PBEsol states of a free atom in the DFT code (1 atoms): 30 s on 8 vCPUs (AMD EPYC).", "PBEsol points that settle a minimum, and its search for lower states, in the DFT code (65 atoms): 266 s on 16 vCPUs (Intel Xeon).", "PBEsol points that settle a saddle, and its search for lower states, in the DFT code (65 atoms): 410 s on 16 vCPUs (Intel Xeon).", "RPBE relaxation of a bulk metal in the DFT code (1 atoms): 7 s on 8 vCPUs (AMD EPYC).", "RPBE relaxation of a clean slab, 2 runs (64 atoms): 24 to 1,897 s each on 16 vCPUs (AMD EPYC, Intel Xeon).", "RPBE single point of a clean slab, with the search for lower states, in the DFT code (64 atoms): 338 s on 16 vCPUs (Intel Xeon 6975P-C).", "RPBE states of a free atom in the DFT code (1 atoms): 49 s on 8 vCPUs (AMD EPYC).", "RPBE points that settle a minimum, and its search for lower states, in the DFT code (65 atoms): 312 s on 16 vCPUs (Intel Xeon 6975P-C).", "RPBE points that settle a saddle, and its search for lower states, in the DFT code (65 atoms): 345 s on 16 vCPUs (Intel Xeon)."]}